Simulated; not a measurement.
{"formula": "Ti2MnPt", "space_group": "P4/mmm", "property": "phonon-limited electrical resistivity", "method": {"name": "Harmonic phonons and their coupling to the electrons by linear response in PBEsol, with spin–orbit coupling, and then the Boltzmann equation, whose result our own script scales to the converged plasma energy", "program": "dft", "known_error": "In our tests on 16 heavy metals it gave 0.6 to 1.3 times the measured resistivities, and typically 0.85 times."}, "notes": ["Its metals are perfectly ordered here, and a real alloy of them may not be. The resistivity is the ordered model's. Scattering by disorder is left out, and can far outweigh the phonons', so the disordered alloy's may be many times higher.", "The mesh of phonons stands for a supercell 12 Å wide. The electrons' smearing of 0.4 eV, with which the phonons were calculated, can hide a weak charge-density wave. For the sums over the Fermi surface, the phonons and their coupling were interpolated onto a much denser mesh.", "The resistivity that is given without an axis is the inverse of the conductivity's mean over directions, the mean free path is a mean too, and the plasma energy a root mean square.", "In our tests on 19 superconductors, which were without spin–orbit coupling, λ in PBEsol missed the value inferred from experiment by a factor of 1.4 on average.", "It's in PBEsol since we don't run r²SCAN's linear response with spin–orbit coupling."], "caution": "Some of these results are doubtful; see the notes after them.", "values": {"resistivity_300K_microohm_cm": 37, "resistivity_by_axis_300K_microohm_cm": {"a": 33, "c": 48}, "resistivity_rise_300K_percent_per_K": 0.36, "resistivity_77K_microohm_cm": 6.4, "resistivity_of_8nm_wire_along_best_of_three_axes_300K_microohm_cm": 41, "current_weighted_mean_free_path_300K_nm": 3.4, "drude_lifetime_300K_fs": 7.6, "electronic_thermal_conductivity_by_wiedemann_franz_300K_W_per_m_K": 20, "plasma_energy_eV": 4.2, "plasma_energy_by_axis_eV": {"a": 4.5, "c": 3.4}, "root_mean_square_fermi_speed_1e6_m_per_s": 0.38, "states_of_both_spins_at_fermi_level_per_eV_per_atom": 0.66, "electron_phonon_coupling_lambda": 0.52, "transport_electron_phonon_coupling": 0.57, "phonon_energy_below_which_half_of_the_transport_coupling_lies_meV": 10, "phonon_energy_below_which_half_of_the_resistivity_at_77K_lies_meV": 9.1}, "structure": {"cell": {"a": 3.076, "c": 6.031}, "sites": [["Ti", "2g", 0, 0, 0.232], ["Mn", "1c", 0.5, 0.5, 0], ["Pt", "1d", 0.5, 0.5, 0.5]], "relaxed_in": "r²SCAN", "starting_structure": "a calculated one from the Open Quantum Materials Database"}, "ground_state": {"method": "r²SCAN", "program": "dft", "energy_above_hull_meV_per_atom": 21, "magnetic_order": "none"}, "notes_on_the_results": {"notes": ["The values aren't for the structure given, but for the one to which it relaxes again in PBEsol without spin–orbit coupling, where its volume is 2.2% smaller.", "In μΩ cm, the resistivity is 1207 times the transport coupling, λ_tr, over the square of the plasma energy in eV, times 0.96 for how fully 300 K excites the phonons, and times 0.97 for the rest: the current favours the states that scatter least, and the bands change within kT of the Fermi level. The rise with temperature and the value at 77 K are by Ziman's formula, which at 77 K lay 10 to 80% above the full Boltzmann equation in our tests.", "The wire is a square one along a, the best of three directions at right angles, whose walls scatter every electron diffusely. Wires in other directions may differ: in our two tests on cubic metals, they gave up to 7% more in NiAl, and about twice as much in ReO₃.", "The mean free path isn't scaled to the converged plasma energy, and its convergence with the mesh for the Fermi surface wasn't checked. With an eighth of the points on the mesh for the Fermi surface, the resistivity comes out 1% lower, and the wire's differs by 1%. The full mesh's density of states is within 3% of the converged one. The phonons' own mesh wasn't refined.", "The remaining notes are on the crystal's structure and ground state.", "Learned potentials relaxed some other structures of this formula and put them higher, and DFT didn't calculate them, so one may still be lower."]}, "run_times": {"this_property": ["PBEsol single point (4 atoms, 144 k-points): 5 s on 4 vCPUs (Intel Xeon).", "PBEsol relaxation, 2 runs (4 atoms, 7 steps): 13 s (648 k-points) and 49 s (3,872 k-points) on 4 vCPUs (Intel Xeon).", "PBEsol+SOC DFPT electron–phonon coupling with its ground state, Boltzmann resistivity and Eliashberg equations (4 atoms, 864 k-points, 32-point q-mesh, 10,976-point fine k- and q-mesh): 24 min on 60 vCPUs (Intel Xeon).", "Together these used 24 vCPU-hours."]}}